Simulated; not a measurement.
{"formula": "Li7IrO6", "space_group": "R3", "property": "altermagnetism and spin splitting", "method": {"name": "r²SCAN", "program": "dft", "known_error": "Its classing of a given order agreed with a second analysis for all 137 antiferromagnets in our tests, so it is as sure as the calculated order and structure."}, "notes": ["These values belong to the calculated collinear order, which may well not be the real one, and another order would have others.", "The values leave out spin–orbit coupling.", "The remaining notes are on the crystal's structure and ground state.", "The magnetic orders were compared without spin–orbit coupling, which is strong on Ir, and can change which is lowest.", "r²SCAN can choose the wrong magnetic order, or give one to a crystal that really has none."], "caution": "The crystal's structure or ground state is in some doubt; see the notes after the results.", "values": {"is_altermagnet": false, "largest_spin_moment_within_a_sphere_μB": 0.82}, "structure": {"cell": {"a": 5.52, "c": 14.197}, "sites": [["Li", "3a", 0, 0, 0], ["Li", "9b", 0.0102, 0.6229, 0.4564], ["Li", "9b", 0.0116, 0.2848, 0.5682], ["Ir", "3a", 0, 0, 0.3461], ["O", "9b", 0.0461, 0.3743, 0.0944], ["O", "9b", 0.0528, 0.7007, 0.9317]], "relaxed_in": "r²SCAN", "starting_structure": "a calculated one from the Open Quantum Materials Database"}, "ground_state": {"method": "r²SCAN", "program": "dft", "energy_above_hull_meV_per_atom": 34, "magnetic_order": "antiferromagnetic"}, "notes_on_the_results": {"notes": ["In the calculated order, spins are opposed in 2/3 of the Ir–Ir pairs at 5.52 Å and in 2/3 at 5.71 Å. The real crystal's pattern can be another.", "It isn't an altermagnet, since a translation takes one spin's atoms to the other's, which makes the two spins' bands the same at every k-point. None of the orders that were searched is one.", "The remaining notes are on the crystal's structure and ground state.", "In its magnetic order, a distortion strains the crystal by up to 1.8% and shifts atoms by up to 0.07 Å, which is averaged out in the structure that is given.", "Without a U, the gap in r²SCAN of a compound with moments on an open d shell can be several times too narrow.", "By the formula's charges, its Ir has four 5d electrons, and in an octahedron spin–orbit coupling usually leaves such an ion with no moment (J = 0). So the real crystal may well have no moments on Ir, and no order of them. In our tests K₂OsBr₆ and Ba₂YIrO₆ kept their moments even with the coupling, though both are really non-magnetic (Warzanowski et al., doi:10.1103/PhysRevB.108.125120, 2023; and Hammerath et al., arXiv:1707.06027, 2017)."]}}